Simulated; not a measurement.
{"formula": "K2Hf(BO3)2", "space_group": "R-3m", "property": "spin–orbit splittings at the band edges", "method": {"name": "r²SCAN with spin–orbit coupling", "program": "dft", "known_error": "In our tests on 11 semiconductors with no atom heavier than tellurium, r²SCAN's split-off energies were typically 5% under the measured ones (in Carrier and Wei, arXiv:cond-mat/0403409), while its gaps are usually too narrow, and its spin splittings have had only one test against measurement (Sakano et al., arXiv:1205.3005)."}, "notes": ["The bands, and so the gap, were made self-consistent with spin–orbit coupling, with no atom moved.", "The crystal has an inversion, which with time reversal keeps every level twofold, so no band's spins are split.", "The remaining notes are on the crystal's structure and ground state.", "The gap in r²SCAN is typically 20 to 30% too narrow, by our tests."], "structure": {"cell": {"a": 5.273, "c": 17.444}, "sites": [["K", "6c", 0, 0, 0.2098], ["Hf", "3a", 0, 0, 0], ["B", "6c", 0, 0, 0.4034], ["O", "18h", 0.1507, 0.8493, 0.596]], "relaxed_in": "r²SCAN", "starting_structure": "a calculated one, made by putting other elements into a structure from the Materials Project or the Crystallography Open Database and relaxing it with the learned potential PET-OMat"}, "values": {"r²SCAN_gap_without_the_coupling_eV": 4.67, "r²SCAN_gap_with_the_coupling_eV": 4.65, "valence_top_at": "Γ", "conduction_bottom_at": "Γ", "valence_spin_splitting_meV": 0, "valence_spin_splitting_coefficient_α_eV_Å": 0, "conduction_spin_splitting_meV": 0, "conduction_spin_splitting_coefficient_α_eV_Å": 0}, "ground_state": {"method": "r²SCAN", "program": "dft", "energy_above_hull_meV_per_atom": 0, "magnetic_order": "none"}, "notes_on_the_results": {"notes": ["Without the coupling, neither edge is a threefold level that lies clear of the other bands, so no split-off energy is given."]}, "run_times": {"this_property": ["r²SCAN+SOC single point with band energies (11 atoms, 108 k-points, with a search for the band edges over many further k-points): 7 s on 16 vCPUs (AMD EPYC)."]}}